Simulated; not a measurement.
{"formula": "Cs2Pb3HgBr8", "space_group": "R3m", "property": "Bader charges", "method": {"name": "r²SCAN+rVV10, with Bader's analysis of the density", "program": "our DFT code", "known_error": "In our tests on over 100 crystals, our DFT code's and VASP's mean charges of an element differed by 0.01 e in the median, and by about 0.3 e at most, in perchlorates, where our DFT code's match a calculation with all the electrons."}, "notes": ["Sites are numbered by element in the order of the structure's list, and are given only where an element's atoms differ by 0.05 e or more.", "A Bader charge is not an oxidation state: in a salt it's usually smaller, and in an alloy it also counts how the atoms share the space.", "Our own script averages the atoms' charges, and gives any maximum of the density on a bond between two like atoms of a non-metal or metalloid to those atoms.", "The values leave out spin–orbit coupling.", "The remaining notes are on the crystal's structure and ground state.", "Without spin–orbit coupling, the gap in r²SCAN+rVV10 of a halide of Tl or Pb is typically about 10% too narrow.", "With spin–orbit coupling a gap in r²SCAN+rVV10 is usually too narrow, so it needn't be nearer the real one than the gap without."], "structure": {"cell": {"a": 8.781, "c": 27.271}, "sites": [["Cs", "3a", 0, 0, 0], ["Cs", "3a", 0, 0, 0.3593], ["Pb", "9b", 0.1639, 0.8361, 0.8357], ["Hg", "3a", 0, 0, 0.646], ["Br", "3a", 0, 0, 0.2316], ["Br", "3a", 0, 0, 0.7729], ["Br", "9b", 0.1549, 0.8451, 0.1032], ["Br", "9b", 0.1744, 0.8256, 0.565]], "relaxed_in": "r²SCAN+rVV10", "starting_structure": "a calculated one from the Alexandria database"}, "values": {"mean_charges_e": {"Cs": 0.86, "Pb": 1.2, "Hg": -0.02, "Br": -0.66}, "charges_of_unlike_sites_e": {"Br1": -0.66, "Br2": -0.61, "Br3": -0.7, "Br4": -0.65}, "mean_basin_volumes_Å3": {"Cs": 40.4, "Pb": 25.5, "Hg": 47.0, "Br": 42.7}}, "ground_state": {"method": "r²SCAN+rVV10", "program": "our DFT code", "energy_above_hull_meV_per_atom": 131, "magnetic_order": "none"}, "notes_on_the_results": {"notes": ["The basins leave out 10% of the cell, where the density is under 0.001 electrons per bohr³."]}, "run_times": {"this_property": ["Our DFT code, r²SCAN+rVV10 single point with Bader charges (14 atoms, 108 k-points): 20 s on 16 vCPUs (Intel Xeon)."]}}